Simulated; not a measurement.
{"material": "Fm-3m Ir(100) on I4/mmm Mn₃Ga(001)", "family": "joints between two conductors", "design": {"substrate": "Mn3Ga", "film": "Ir", "fit": 1}, "method": "One abrupt interface between two stoichiometric slabs in vacuum, at 0 K, with the film strained to the substrate. Indices are on the axes of each space group's standard setting. Each crystal was relaxed beforehand in r²SCAN+rVV10 in VASP. The learned potential PET-MAD ranked its faces and endings, and with D3 chose the arrangement, and but for magnetic metals and some other magnets set the film's thinning and inner displacements and each slab's far face, which DFT holds as they are. r²SCAN+rVV10 in our DFT code (PAW, 480 eV, dipole correction) relaxed up to 6 Å on each side of the interface, and the same atoms of each slab alone, for up to three pairs of endings. The values are those of the pair with the highest work of separation less the cost of its two cuts, which is the potential's less what the bare slabs gain in DFT.", "check_against_measurements": {"summary": "The works were compared with published values for 30 pairs. The 6 pairs of solid elements, whose values rest on estimated surface energies, were 0.27 J/m² off (root mean square), but the 24 of a metal on a carbide, nitride or boride, mostly measured as liquid drops and then raised by 28% (the median by which the solid metals' calculated surface energies exceed their liquids' measured surface tensions), were 1.3 J/m² too high on average, and their differences hardly beat predicting none (1.15 against 1.26 J/m²). The work functions of 41 faces, nearly all of elements, were 0.31 eV off, and 0.11 eV too low on average. Works between other compounds, and the distance, are unchecked. About a fifth of the library was added after this comparison: most of its magnets, ordered alloys and semimetals, every crystal of over 24 atoms, and those with Pr, Nd or a noble gas.", "properties": {"work of separation": {"bar": "missed, with an error in a change of 1.18 J/m², against a bar of 0.45 and 1.44 for predicting no change", "least_change_taken_as_resolved": "1.45 J/m²"}, "contact potential": {"bar": "missed, with an error in a change of 0.41 eV, against a bar of 0.30 and 0.82 for predicting no change", "least_change_taken_as_resolved": "0.45 eV"}}}, "warnings": ["r²SCAN often makes a magnetic metal's moments too large, as it may Mn₃Ga's.", "Nothing tests how far the two crystals would react in time, or whether this interface could be grown. Other faces, endings or oxygen contents can give very different values."], "substrate": {"formula": "Mn3Ga", "space_group": "I4/mmm", "lattice_lengths_A": [3.802, 3.802, 7.279], "face": "(001)", "cells_in_the_ending": 1, "outer_planes_before_relaxing": "Mn₂, MnGa at 1.8 Å", "on_the_relaxed_bare_face": "each element's outermost atom lies at a depth of 0.0 Å for Mn and 2.0 Å for Ga", "bare_work_function_eV": 4.28}, "film": {"formula": "Ir", "space_group": "Fm-3m", "lattice_lengths_A": [3.833, 3.833, 3.833], "face": "(100)", "cells_in_the_ending": 1, "outer_planes_before_relaxing": "Ir, Ir at 1.9 Å", "note": "The lattice lengths are the unstrained crystal's, and the bare levels the strained film's.", "bare_work_function_eV": 5.72}, "fit": "2 cells of Ir(100) on 1 of Mn₃Ga(001), with [010] along [100], in 14.5 Å² and 30 atoms; the film is strained by −0.8% and −0.8% in the plane and +0.7% along its normal", "values": {"work_of_separation_J_per_m2": 6.58, "shortest_distance_across_A": 2.65, "contact_potential_eV": 1.44}, "standard_errors": {}, "definitions": {"work_of_separation_J_per_m2": "The energy to part the interface into two relaxed slabs, with the film still strained.", "shortest_distance_across_A": "The shortest distance between an atom of the substrate and one of the film.", "contact_potential_eV": "The film's work function less the substrate's, on the bare faces that join."}, "search": ["the learned potential PET-MAD, with D3's dispersion, relaxed 32 placings of 2 pairs of endings, and has a work of separation of 8.28 J/m² for this one", "Mn₃Ga ends, before relaxing and in one cell of its face, in Mn₂, MnGa at 1.8 Å", "the potential has no spin, and was given V in place of Mn", "in the search, magnetic Mn₃Ga kept its bulk's structure throughout"], "other_endings": [], "bonding": "shortest distance across 2.65 Å (Ir–Mn, the film's atom first); contacts within 1.17 times their covalent radii and 0.7 Å of both atoms' shortest: Ir–Mn 55.3 per nm² at 2.65–2.67 Å", "magnetism": ["bulk Mn₃Ga is ferrimagnetic, with 3.7 µB on Mn (opposed) and 2.9 µB on Mn and 2.0 µB for each formula unit, which came lowest from 10 collinear starts in VASP's r²SCAN before it was relaxed, by 82 meV for each magnetic atom; longer and non-collinear orders weren't tried, and the real crystal's may differ", "in our DFT code's spheres, which differ from VASP's, its magnetic atoms nearest the interface have 3.6 µB on Mn, against 4.0 µB on Mn at the bare face; inside the slab they have 2.9 to 3.6 µB on Mn", "with spins started as in the bulk, the joined cell has 9.3 µB, and its parts 10.1"], "moments_of_the_structures_atoms_bohr_magnetons": [-3.95, 0.06, 2.81, 2.8, -3.58, -0.08, 2.93, 2.93, -3.57, -0.08, 2.67, 2.67, -3.59, -0.09, 3.63, 3.63, 0.04, 0.02, -0.0, 0.03, 0.06, -0.04, -0.02, 0.05, 0.02, -0.0, 0.03, 0.03, -0.04, 0.07], "structure": {"cell_A": [[3.802, 0.0, 0.0], [0.0, 3.802, 0.0], [0.0, 0.0, 40.32]], "symbols": "Mn Ga Mn Mn Mn Ga Mn Mn Mn Ga Mn Mn Mn Ga Mn Mn Ir Ir Ir Ir Ir Ir Ir Ir Ir Ir Ir Ir Ir Ir", "substrate_atoms": 16, "positions_from_the_learned_potential_A": [[0.0, 0.0, 7.12], [1.9, 1.9, 7.12], [0.0, 1.9, 8.94], [1.9, 0.0, 8.94], [1.9, 1.9, 10.76], [0.0, 0.0, 10.76], [1.9, 0.0, 12.58], [0.0, 1.9, 12.58], [0.0, 0.0, 14.4], [1.9, 1.9, 14.4], [0.0, 1.9, 16.22], [1.9, 0.0, 16.22], [1.9, 1.9, 18.04], [0.0, 0.0, 18.04], [1.9, 0.0, 19.86], [0.0, 1.9, 19.86], [0.0, 3.8, 33.2], [0.0, 1.9, 31.36], [3.8, 0.0, 29.42], [3.8, 1.9, 27.48], [3.8, 3.8, 25.55], [3.8, 1.9, 23.64], [3.8, 0.0, 21.65], [1.9, 1.9, 33.2], [1.9, 3.8, 31.36], [1.9, 1.9, 29.42], [1.9, 0.0, 27.48], [1.9, 1.9, 25.54], [1.9, 3.8, 23.64], [1.9, 1.91, 21.66]], "relaxed_positions_A": [[0.0, 0.0, 7.12], [1.9, 1.9, 7.12], [0.0, 1.9, 8.94], [1.9, 0.0, 8.94], [1.9, 1.9, 10.76], [0.0, 0.0, 10.76], [1.9, 0.0, 12.58], [0.0, 1.9, 12.58], [0.0, 0.0, 14.4], [1.9, 1.9, 14.4], [-0.0, 1.9, 16.19], [1.9, -0.0, 16.19], [1.9, 1.9, 17.98], [-0.0, -0.0, 17.94], [1.9, -0.0, 19.86], [-0.0, 1.9, 19.86], [0.0, 3.8, 33.22], [-0.0, 1.9, 31.38], [3.8, -0.0, 29.44], [3.8, 1.9, 27.5], [3.8, 3.8, 25.57], [3.8, 1.9, 23.64], [3.8, -0.0, 21.72], [1.9, 1.9, 33.22], [1.9, 3.8, 31.38], [1.9, 1.9, 29.44], [1.9, -0.0, 27.5], [1.9, 1.9, 25.57], [1.9, 3.8, 23.64], [1.9, 1.9, 21.74]], "largest_force_eV_per_A": 0.022}, "run_times": ["structure search with the learned potential PET-MAD and D3 (30 atoms): 92 s on 16 vCPUs (AMD EPYC).", "r²SCAN+rVV10 relaxation of a slab in our DFT code, 3 runs (14 to 30 atoms): 33 to 200 s each on 16 vCPUs (AMD EPYC, Intel Xeon).", "r²SCAN+rVV10 single point of a slab in our DFT code, 3 runs (14 to 30 atoms): 21 to 123 s each on 16 vCPUs (AMD EPYC, Intel Xeon)."]}